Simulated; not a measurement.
{"formula": "AsSF", "space_group": "P2_1/m", "property": "point defect", "of": {"defect": "O on F's site"}, "method": {"name": "r²SCAN+rVV10 supercell at one k-point, searched from several starting structures in PBEsol, relaxed in VASP, given its energies by single points in our DFT code, corrected for its size, and set against HSE06's band edges", "program": "VASP 6.6.1 for the supercells' structures, with our DFT code for their energies, our DFT code for the band edges and the permittivity, and pydefect 0.10.1 for the correction", "known_error": "Twenty-four acceptors' levels were 0.26 eV from measured ones on average, and mostly too deep, and localised holes were up to 0.8 eV too deep; formation energies were 0.5 eV off for Schottky and Frenkel pairs, nearly all in halides, and a like calculation of neutral oxygen vacancies was 0.8 eV off. All those tests but the oxygen vacancies' had VASP's energies for the supercells, and not our DFT code's. The cells weren't relaxed again in our DFT code, which would usually change the energies only slightly."}, "notes": ["Charges from +1 to −1 were calculated, in a supercell of 48 atoms whose images lie 10.4 Å apart. There, at one mean-value k-point, away from Γ, VASP relaxed nine defect structures with PBEsol, and then, with r²SCAN+rVV10, the best at each charge that the defect held. A relaxation stops, often at its first step in the second functional, once it is predicted to gain under 4 meV more in the first or 8 meV in the second, and that gain is counted. One that runs out of steps may have up to 50 meV left. The size correction (after Kumagai and Oba) uses a static permittivity of 3.9 to 9.7 by axis.", "The remaining notes are on the crystal's structure and ground state.", "The gap in r²SCAN+rVV10 is typically 20 to 30% too narrow, by our tests."], "caution": "Some of these results are doubtful; see the notes after them.", "structure": {"cell": {"a": 4.668, "b": 3.266, "c": 8.117, "beta": 92.7}, "sites": [["As", "2e", 0.2366, 0.25, 0.1702], ["S", "2e", 0.764, 0.25, 0.6393], ["F", "2e", 0.6166, 0.25, 0.1407]], "relaxed_in": "r²SCAN+rVV10", "starting_structure": "a calculated one from the Alexandria database"}, "values": {"host_band_gap_eV": 3.45, "stable_charges": [0, -1], "further_charges_may_be_stable": true, "transition_levels": [{"charges": "0/-1", "above_valence_band_eV": 1.3, "below_conduction_band_eV": 2.14, "kind": "hole localised at the defect"}], "formation_energy_with_fermi_level_at_valence_band_top_eV": {"0": 1.05, "-1": 2.35}, "formation_energy_with_fermi_level_in_mid_gap_eV": 0.63, "growth_for_these_energies": {"favours_the_defect": "most", "chemical_potentials_from_elements_at_0_K_eV": {"O": -1.89, "F": -2.92}, "in_equilibrium_with": ["the phases into which the crystal would decompose, in its place", "elemental S", "solid AsF₃ from the Materials Project", "solid As₂S₃ from the Materials Project", "solid AsOF from Alexandria"]}, "unpaired_electrons": {"0": 1, "-1": 0}}, "ground_state": {"method": "r²SCAN+rVV10", "program": "our DFT code", "energy_above_hull_meV_per_atom": 54, "magnetic_order": "none"}, "notes_on_the_results": {"notes": ["Aligned by the mean electrostatic potential, HSE06's valence-band top lies 0.31 eV below r²SCAN+rVV10's, and its conduction-band bottom 0.32 eV above r²SCAN+rVV10's, whose gap is 2.82 eV with the supercell's settings. Unless it is said below, a deep level stays put while those edges move, so its depth changes by that edge's shift.", "The formation energies and levels are from single points in our DFT code with r²SCAN+rVV10, at the same k-point, on the structures that VASP relaxed: the perfect cell's and the defect's at charges of +1, 0 and −1, and also as the trapped hole distorts it. The elements' energies are our DFT code's too, as the chemical potentials are. The structures, the spins, the orbitals that decide which states count and the relaxation that follows a capture are VASP's. So are r²SCAN's own gap and band edges above.", "At the level (0/−1) the hole is localised on and around one As (one with 1 O and 2 S neighbours). Its energy is taken from the orbital that it empties, in the distorted cell with that orbital filled, since r²SCAN would spread it out, and moves with the valence-band top from r²SCAN to HSE06. In our tests holes that spread this far over their neighbours came out 0.2 to 0.3 eV too deep in a cell of the usual size. It isn't known whether the defect can turn positive, since no starting structure put a second hole into the first one's distortion.", "At a charge of −1, it has 1 As at 1.74 Å, where F had 1 As at 1.80 Å, and lies 0.5 Å off the site. At a charge of 0 the defect has the localised hole. 28% of its orbital is on one As, with 26% on one O and 32% in all on two S nearby. The As's bond to O, of 1.74 Å, shortens by 0.06 Å, and its 2 bonds to S, of 2.35 Å, shorten by 0.09 Å. The As moves 0.27 Å relative to those neighbours.", "These energies put the crystal 54 meV per atom above its competing phases of other formulas, so it is taken as level with them, which narrows the chemical potentials' range or fixes them.", "The following capture's numbers are only for information, and aren't settled, since the carrier is loosely trapped, and in GaN such a one's emission came out 0.8 eV too low. At a charge of 0 the defect can capture an electron from the conduction-band bottom, which frees 2.14 eV. The atoms then move, by 5.1 amu^½ Å in mass-weighted distance, and give 0.68 eV to phonons, so the emission peaks at 1.46 eV. Of that relaxation, 0.16 eV is the correction for the cell's size, mostly for the ions' polarisation beyond it. The motion and its forces are only those within the cell. By the forces that set off that motion, the phonons' mean energy is 45 meV, and so the Huang–Rhys factor is 15. That makes the band 0.41 eV wide at half its height in the cold, and 0.49 eV at 300 K. The two states' parabolas cross 0.79 eV up, which is the classical barrier to capture without light. Any error in HSE06's gap passes into these energies.", "F₂ and O₂ are taken as no richer than at 1000 K and 1 bar, and all else is at 0 K. With the Fermi level less than 1.09 eV below the conduction-band bottom its energy is below zero, so it would form until it had pushed the Fermi level back. No growth is in equilibrium with so unstable a crystal. Its own atoms' chemical potentials are on average 0.05 eV higher than those that are used, and one element's may be many times that, which would shift the formation energies, but not the levels.", "Only the nearest neighbours are listed, so longer bonds may be left out. HSE06 often makes so wide a gap too narrow, by a few tenths of an eV or, in the widest, by over 2 eV, so levels may lie further from one edge or both than is given, and one just inside the true gap may be missed. The edges' error also passes into the formation energies of charged states, and of those with a shallow or localised carrier.", "The remaining notes are on the crystal's structure and ground state.", "The crystal's relaxation began in space group P-1 with 6 atoms in the primitive cell, and ended within 0.03 Å of the higher symmetry of space group P2_1/m.", "Started from a learned potential's guess instead, DFT relaxes the crystal into another form, with space group C2/m and 20.57 Å³ per atom, which is 5 meV per atom lower."]}, "run_times": {"this_property": ["Our DFT code, r²SCAN single point, 2 runs (6 atoms): 9 s (80 k-points) and 17 s (324 k-points) on 4 vCPUs (AMD EPYC).", "Our DFT code, r²SCAN single point with band energies, 3 runs (6 atoms, 80 k-points): from 10 s (bands at 75 k-points) to 12 s (bands at 60 k-points) on 4 vCPUs (AMD EPYC), summing to 33 s.", "Our DFT code, HSE06 single point with band energies (6 atoms, 80 k-points, bands at 6 k-points): 47 s on 16 vCPUs (AMD EPYC).", "Our DFT code, r²SCAN single point with band energies (6 atoms, 144 k-points, bands at 4 k-points): 13 s on 4 vCPUs (Intel Xeon).", "Our DFT code, r²SCAN DFPT Γ-point phonons, permittivity and Born charges with their ground state (6 atoms, 120 k-points, further k-points of its own for the field's response): 19 s on 16 vCPUs (AMD EPYC).", "pydefect, finite-size charge corrections, 13 runs: 1 to 3 s each on 4 vCPUs (AMD EPYC), summing to 26 s.", "Our DFT code, r²SCAN+rVV10 single point, 5 runs (48 atoms, 1 k-point): from 18 s (charged cell) to 37 s (spin-polarised) on 4 vCPUs (Intel Xeon), summing to 2.2 min.", "Our DFT code, r²SCAN+rVV10 single point with band energies, 2 runs (6 atoms, 144 k-points): 10 s (bands at 4 k-points) and 11 s (bands at 18 k-points) on 4 vCPUs (Intel Xeon).", "Its runs, timed or not, include those on the perfect crystal, and any on an element, but not those behind its hull of competing phases."]}}